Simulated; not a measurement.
{"formula": "Cs2Ni3Te4", "space_group": "Fmmm", "property": "orbital make-up of the electronic states", "method": {"name": "r²SCAN+rVV10, with Löwdin's projections of the states", "program": "our DFT code", "known_error": "In our tests on 61 crystals, our DFT code and VASP agreed within 0.05 eV on a centre and 1 point on a share nine times in ten, but another choice of orbitals often changes a share by 10 to 60% of itself, and typically moves a centre by 0.1 eV, or by 0.3 for an early metal's d and 0.7 for a metal's p."}, "notes": ["Our DFT code projects the states on free atoms' orbitals, made orthogonal by Löwdin's method, and our own script averages over energy, so counts and shares are approximate.", "A shell's centre is the mean energy of the middle 80% of its filled states, over all its element's atoms, and its marks are the means around their 10% and 90% points. Its count includes its share of the bonds, so a formally empty shell has one too.", "Energies are from the valence-band top, and states are counted down to −12 eV, or −17 for Cs 5p, Te 5s and Te 5p. A shell may have gaps between its marks, so its centre is a mean and needn't be a level. Weight in a distant band can pull a mark far out, and the centre too.", "The shares of the highest filled and the lowest empty state are means over any states that are degenerate with them. Those within 0.3 eV can differ, since a flatter band nearby can outweigh that state.", "The rest of the states lies in shells that aren't named, such as most elements' outer s, or in no orbital, as between the atoms. Most metals' empty p shells aren't projected on, so their neighbours' counts and shares take in part of that weight.", "The empty d shell of Cs isn't projected on, so the other atoms' shares take in part of that weight.", "These states are calculated without spin–orbit coupling, which would split Cs 5p and Te 5p.", "The remaining notes are on the crystal's structure and ground state.", "Without spin–orbit coupling, a narrow gap in r²SCAN+rVV10 of a compound of Sb, Te, Hg or Tl can be too wide as well as too narrow."], "structure": {"cell": {"a": 6.599, "b": 11.396, "c": 14.622}, "sites": [["Cs", "8i", 0, 0, 0.3517], ["Ni", "4a", 0, 0, 0], ["Ni", "8e", 0.25, 0.25, 0], ["Te", "16m", 0, 0.1669, 0.1111]], "relaxed_in": "r²SCAN+rVV10", "starting_structure": "a calculated one from the Open Quantum Materials Database"}, "values": {"filled_shells": {"Cs 5p": {"electrons_per_atom": 6.0, "centre_eV": -9.39, "lower_mark_eV": -9.6, "upper_mark_eV": -9.2}, "Ni 3d": {"electrons_per_atom": 9.0, "centre_eV": -1.5, "lower_mark_eV": -3.3, "upper_mark_eV": -0.6}, "Te 5s": {"electrons_per_atom": 1.8, "centre_eV": -11.63, "lower_mark_eV": -12.8, "upper_mark_eV": -8.4}, "Te 5p": {"electrons_per_atom": 4.6, "centre_eV": -3.22, "lower_mark_eV": -5.1, "upper_mark_eV": -1.0}}, "shares_within_0.3_eV_of_the_valence_band_top_percent": {"Ni 3d": 52, "Te 5p": 45, "the rest": 2}, "shares_within_0.3_eV_of_the_conduction_band_bottom_percent": {"Te 5p": 43, "Ni 3d": 42, "Te 5s": 5, "the rest": 10}, "shares_of_the_highest_filled_state_percent": {"Te 5p": 54, "Ni 3d": 45, "the rest": 1}, "shares_of_the_lowest_empty_state_percent": {"Ni 3d": 45, "Te 5p": 37, "Te 5s": 5, "the rest": 13}}, "ground_state": {"method": "r²SCAN+rVV10", "program": "our DFT code", "energy_above_hull_meV_per_atom": 26, "magnetic_order": "none"}, "notes_on_the_results": {"notes": ["The highest energy at which Cs 5p holds most of the states is −9.05 eV, and the next band begins 3.60 eV above that."]}, "run_times": {"this_property": ["Our DFT code, r²SCAN+rVV10 single point with density of states (9 atoms, 6×6×6 k-mesh, 11×11×11 k-mesh for the density of states): 52 s on 16 vCPUs (Intel Xeon)."]}}